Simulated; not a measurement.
{"formula": "C27H18Br2", "space_group": "C2", "property": "band gap", "method": {"name": "HSE06, without phonons or spin–orbit coupling, but for the values that name the coupling", "program": "dft", "known_error": "In our tests on crystals of molecules or rare-gas atoms, HSE06's gap was 2 to 4.6 eV narrower than our G₀W₀'s and 3.8 narrower than one measured band gap, though 0.3 above one edge of absorption."}, "values": {"band_gap_eV": 4.05, "gap_type": "direct", "valence_top_at": "Γ", "conduction_bottom_at": "Γ", "least_direct_gap_eV": 4.05, "band_gap_with_spin_orbit_eV": 4.05}, "structure": {"cell": {"a": 14.291, "b": 7.657, "c": 10.211, "beta": 106.8}, "sites": [["C", "2a", 0, 0, 0], ["C", "4c", 0.0159, 0.7046, 0.8012], ["C", "4c", 0.0138, 0.8785, 0.2224], ["C", "4c", 0.0187, 0.5765, 0.2971], ["C", "4c", 0.0264, 0.0096, 0.8874], ["C", "4c", 0.0801, 0.9184, 0.3485], ["C", "4c", 0.0846, 0.6207, 0.422], ["C", "4c", 0.0989, 0.1406, 0.8726], ["C", "4c", 0.1155, 0.7926, 0.4483], ["C", "4c", 0.1299, 0.2723, 0.9711], ["C", "4c", 0.1378, 0.1362, 0.7619], ["C", "4c", 0.1992, 0.3936, 0.9603], ["C", "4c", 0.2076, 0.258, 0.7517], ["C", "4c", 0.2388, 0.3866, 0.8507], ["H", "4c", 0.0065, 0.4432, 0.7239], ["H", "4c", 0.0677, 0.6717, 0.8986], ["H", "4c", 0.0992, 0.2787, 0.0566], ["H", "4c", 0.1117, 0.5226, 0.5004], ["H", "4c", 0.1139, 0.0365, 0.684], ["H", "4c", 0.1675, 0.8279, 0.5448], ["H", "4c", 0.2069, 0.9816, 0.1575], ["H", "4c", 0.2222, 0.4947, 0.0372], ["H", "4c", 0.2381, 0.2512, 0.6662], ["Br", "4c", 0.1282, 0.1506, 0.3835]], "relaxed_in": "r²SCAN+rVV10", "starting_structure": "a measured one from the Crystallography Open Database"}, "ground_state": {"method": "r²SCAN+rVV10", "program": "dft", "energy_above_hull_meV_per_atom": 206, "band_gap_eV": 3.31, "magnetic_order": "none"}, "notes_on_the_results": {"notes": ["Spin–orbit coupling doesn't change the gap in r²SCAN on this structure, and so is taken not to change HSE06's."]}, "run_times": {"this_property": ["HSE06 single point with band energies (47 atoms, 15 k-points, bands at 6 k-points): 33 s on 16 vCPUs (AMD EPYC).", "r²SCAN single point (47 atoms, 18 k-points): 22 s on 4 vCPUs (AMD EPYC).", "r²SCAN single point (47 atoms, 72 k-points): 13 s on 16 vCPUs (AMD EPYC).", "r²SCAN single point with band energies, 3 runs (47 atoms, 18 k-points): from 9 s (bands at 10 k-points) to 21 s (bands at 60 k-points) on 16 vCPUs (AMD EPYC), summing to 44 s.", "r²SCAN+SOC single point with band energies (47 atoms, 18 k-points, with a search for the band edges over many further k-points): 74 s on 16 vCPUs (AMD EPYC).", "Together these used 45 vCPU-minutes.", "Of these, the runs added for a study of the band edges with spin–orbit coupling (methods run: r²SCAN, r²SCAN+SOC) used 36 vCPU-minutes.", "A calculation may also rest on runs that weren't added for it."]}}